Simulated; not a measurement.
{"formula": "BaPr2FeS5", "space_group": "I4/mcm", "property": "band gap", "method": {"name": "HSE06, without phonons or spin–orbit coupling", "program": "our DFT code", "known_error": "In our tests on 44 magnetic insulators of 3d metals, HSE06 missed the measured gap, mostly an edge of absorption, by 0.7 eV on average, and was usually too wide."}, "notes": ["Whether the gap is direct is judged in the zone of the magnetic cell, which is twice as large as the crystal's primitive cell and folds its bands.", "Real 4f levels can lie within the gap, and absorb light below it.", "HSE06 can open a false gap in a magnetic chalcogenide, pnictide or intermetallic compound of V, Cr, Fe, Co or Ni that is really a metal, or make a real gap far too wide: in one of our tests three times the measured one.", "The remaining notes are on the crystal's structure and ground state.", "Pr is calculated as trivalent, with its 4f electrons held in the core, so their moment and levels are left out. Its PAW file is pslibrary's, regenerated with an added f projector that was set by agreement with VASP.", "r²SCAN can choose the wrong magnetic order, or give one to a crystal that really has none."], "caution": "The crystal's structure or ground state is in some doubt; see the notes after the results.", "structure": {"cell": {"a": 7.943, "c": 13.522}, "sites": [["Ba", "4a", 0, 0, 0.25], ["Pr", "8h", 0.1618, 0.6618, 0], ["Fe", "4b", 0, 0.5, 0.25], ["S", "4c", 0, 0, 0], ["S", "16l", 0.1484, 0.6484, 0.3633]], "relaxed_in": "r²SCAN", "starting_structure": "a calculated one from the Materials Project"}, "values": {"band_gap_eV": 1.65, "gap_type": "indirect", "least_direct_gap_eV": 1.76}, "ground_state": {"method": "r²SCAN", "program": "our DFT code", "energy_above_hull_meV_per_atom": 11, "band_gap_eV": 0.23, "magnetic_order_without_4f_moments": "antiferromagnetic"}, "notes_on_the_results": {"notes": ["HSE06 was started in more than one way, since it can stay in whichever state of an open shell it begins with.", "The run that is given began from a filling of the orbitals that a search in PBEsol+U had found, with a U on the d or f orbitals in its semilocal first stage alone.", "It ends 1.3 meV per atom below the state that HSE06 reaches from r²SCAN's moments alone, on the same structure.", "Its run allowed the orbitals less symmetry than the structure, which wasn't relaxed in that state.", "If they have broken that symmetry, a distortion would probably widen the gap, and an edge may lie at only some of the k-points that the structure makes equivalent.", "Another state of the electrons lies only 1.3 meV per atom above this one in HSE06, and has a gap of about 1.5 eV, so the result hangs on a very small difference in energy.", "The remaining notes are on the crystal's structure and ground state.", "Calculated moments can open a gap as narrow as this crystal's in one that is really a metal, as r²SCAN's do in TaSe₂, though a real gap may also be wider."]}, "run_times": {"this_property": ["Our DFT code, HSE06 single point with band energies, 2 runs (36 atoms, 8 k-points, bands at 3 k-points, spin-polarised): 17 to 24 min each on 32 vCPUs.", "Our DFT code, PBEsol+U single point, 3 runs (36 atoms, 4 k-points, spin-polarised): 20 to 67 s each on 16 vCPUs (Intel Xeon), summing to 2.5 min.", "Our DFT code, PBEsol+U search for the lowest filling of the orbitals (36 atoms, 4 k-points, spin-polarised, light settings): 5.4 min on 16 vCPUs (Intel Xeon).", "Together these used 24 vCPU-hours."]}}